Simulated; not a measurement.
{"formula": "Ra2SrCl6", "space_group": "Immm", "property": "band gap", "method": {"name": "HSE06, without phonons or spin–orbit coupling, but for the values that name the coupling", "program": "dft"}, "notes": ["The change that spin–orbit coupling makes to the gap is from HSE06 made self-consistent with it.", "Coordinates of k are in the reciprocal axes of the conventional cell.", "The remaining notes are on the crystal's structure and ground state.", "Nearly all the compounds of Ra from which the hull is built are copies of like elements' compounds, so a missing competing phase is likelier than usual."], "structure": {"cell": {"a": 5.165, "b": 7.337, "c": 15.433}, "sites": [["Ra", "4i", 0, 0, 0.3354], ["Sr", "2a", 0, 0, 0], ["Cl", "4h", 0, 0.2681, 0.5], ["Cl", "8l", 0, 0.2406, 0.1597]], "relaxed_in": "r²SCAN+rVV10", "starting_structure": "a guess, made by putting other elements into another crystal's structure, with its cell estimated from like compounds, by learned potentials and a fit to DFT's volumes"}, "values": {"band_gap_eV": 6.47, "gap_type": "indirect", "valence_top_at": "zone-boundary point k = (0, 0, 1)", "conduction_bottom_at": "Γ", "least_direct_gap_eV": 6.55, "least_direct_gap_at": "Γ", "band_gap_with_spin_orbit_eV": 6.46, "least_direct_gap_with_spin_orbit_eV": 6.54}, "ground_state": {"method": "r²SCAN+rVV10", "program": "dft", "energy_above_hull_meV_per_atom": 28, "band_gap_eV": 5.64, "band_gap_with_spin_orbit_eV": 5.64, "magnetic_order": "none"}, "notes_on_the_results": {"notes": ["The remaining notes are on the crystal's structure and ground state.", "The crystal lies 28 meV per atom above another structure of this formula, one built by analogy in space group P-62m."], "on_the_method": {"known_error": "In our tests on 19 halides to which it gave over 6 eV, HSE06 was 2 eV narrower than the measured gap on average."}}, "run_times": {"this_property": ["HSE06 single point with band energies (9 atoms, 32 k-points, bands at 7 k-points): 20 s on 16 vCPUs (Intel Xeon).", "HSE06 single point (9 atoms, 16 k-points): 7 s on 16 vCPUs (AMD EPYC).", "HSE06+SOC single point (9 atoms, 16 k-points): 2.8 min on 32 vCPUs (Intel Xeon).", "Together these used 97 vCPU-minutes."]}}